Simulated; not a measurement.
{"formula": "CrMn2SbN", "space_group": "P4/mmm", "property": "magnetic ground state among collinear orders", "method": {"name": "r²SCAN", "program": "dft", "known_error": "On metals of V to Ni other than oxides and halides in our tests, it told rightly whether a magnet has a net moment or is an antiferromagnet in 82 of 96, made strong magnets' net moments 14% too large on average, and gave moments to 13 of 22 that have no magnetic order. Its competing phases and elements may have used any of our builds. Put on one zero, their energies agreed within 0.13 meV per atom in nine of ten, but about one magnetic run in fifty ended in another state."}, "notes": ["The moments are spins alone, and a site's is that within a sphere whose radius is about 0.4 of its atom's shortest bond.", "The values with spin–orbit coupling rest on a further run, with no atom moved and the spins started along c. All the others leave it out.", "Plain r²SCAN's moments in the antiferromagnetic metals that we tested were about right where the measured ones are large, but 1 to 2 μB too high where those are about 2 μB or less. Plain r²SCAN also gives moments, small or large, to many metals that have no magnetic order.", "r²SCAN's large moments on Mn made several metals' volumes over 5% too large in our tests."], "caution": "Some of these results are doubtful; see the notes after them.", "values": {"magnetic_order": "antiferromagnetic", "kind_of_order_is_decided_in_this_method": true, "net_moment_μB_per_formula_unit": 0.0, "site_moments_μB": {"Cr": [2.89, -2.89], "Mn": [3.54, -3.54]}, "with_spin_orbit": {"sizes_of_spin_moments_μB": {"Cr": 2.89, "Mn": 3.54}}, "without_it_on_the_same_k_points": {"sizes_of_spin_moments_μB": {"Cr": 2.89, "Mn": 3.54}}, "list_of_orders": [{"order": "the ground state's order (spins opposed in all of the Mn–Mn pairs at 2.91 Å, half of the Cr–Mn pairs at 2.95 Å, none of the Mn–Mn pairs at 4.11 Å and all of the Cr–Cr pairs at 4.23 Å)", "energy_meV_per_magnetic_atom": -75}, {"order": "spins opposed in all of the Mn–Mn pairs at 2.91 Å, half of the Cr–Mn pairs at 2.95 Å, none of the Mn–Mn pairs at 4.11 Å and none of the Cr–Cr pairs at 4.23 Å", "energy_meV_per_magnetic_atom": -23}, {"order": "spins opposed in half of the Mn–Mn pairs at 2.91 Å, half of the Cr–Mn pairs at 2.95 Å, all of the Mn–Mn pairs at 4.11 Å and none of the Cr–Cr pairs at 4.23 Å", "energy_meV_per_magnetic_atom": -9.3}, {"order": "Cr opposed to Mn (spins opposed in none of the Mn–Mn pairs at 2.91 Å, all of the Cr–Mn pairs at 2.95 Å, none of the Mn–Mn pairs at 4.11 Å and none of the Cr–Cr pairs at 4.23 Å)", "energy_meV_per_magnetic_atom": 0}, {"order": "spins opposed in half of the Mn–Mn pairs at 2.91 Å, half of the Cr–Mn pairs at 2.95 Å, all of the Mn–Mn pairs at 4.11 Å and all of the Cr–Cr pairs at 4.23 Å", "energy_meV_per_magnetic_atom": 9.0}]}, "structure": {"cell": {"a": 4.154, "c": 4.207}, "sites": [["Cr", "1a", 0, 0, 0], ["Mn", "2e", 0, 0.5, 0.5], ["Sb", "1c", 0.5, 0.5, 0], ["N", "1b", 0, 0, 0.5]], "relaxed_in": "r²SCAN", "starting_structure": "a calculated one from the Alexandria database"}, "ground_state": {"method": "r²SCAN", "program": "dft", "energy_above_hull_meV_per_atom": 86}, "notes_on_the_results": {"notes": ["By their coarse meshes of k-points, the list's energies can be several meV off.", "Spins are opposed in all of the Mn–Mn pairs at 2.94 Å and in half of the Cr–Mn pairs at 2.96 Å. The pairs that N bridges at over 140° are Mn–N–Mn at 4.15 Å (180°), all parallel; and Cr–N–Cr at 4.21 Å (180°), all opposed.", "This is the lowest state found from nine collinear starts. The list's distances and energies, per Cr or Mn atom, are from rougher runs with fewer k-points, on the structure relaxed from parallel spins. With the two compared states relaxed and with the full k-points, this state lies 88 meV per Cr or Mn atom below the state that parallel spins led to. Some spins of a parallel start turned over by themselves, so there is no relaxed parallel state to compare with. The list leaves out further states, from +42 up.", "In its magnetic order, a distortion shifts atoms by up to 0.09 Å, which is averaged out in the structure that is given."]}}